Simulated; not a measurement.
{"formula": "Ni16GeP5", "space_group": "P-1", "property": "electric field gradients and quadrupole couplings", "method": {"name": "r²SCAN", "program": "our DFT code", "known_error": "In our tests on 74 crystals, 83 quadrupole couplings of various elements lay typically 10% from the measured ones, and within 25% four times in five, though small ones can be far off."}, "notes": ["The gradients are for atoms at rest. Vzz is the tensor's principal value of largest size. A coupling is the size of eQVzz/h, for the isotope's tabulated quadrupole moment Q (Stone, IAEA, INDC(NDS)-0833, 2021). A site's number counts its element's sites in the structure's order."], "caution": "Some of these results are doubtful; see the notes after them.", "values": {"sites": {"Ni1": {"Vzz_1e21_V_per_m2": 1.89, "asymmetry": 0.2, "isotope": "61Ni", "quadrupole_coupling_size_MHz": 7.41, "highest_NQR_line_MHz": 3.73}, "Ni2": {"Vzz_1e21_V_per_m2": -1.92, "asymmetry": 0.93, "isotope": "61Ni", "quadrupole_coupling_size_MHz": 7.52, "highest_NQR_line_MHz": 4.27}, "Ni3": {"Vzz_1e21_V_per_m2": 2.43, "asymmetry": 0.62, "isotope": "61Ni", "quadrupole_coupling_size_MHz": 9.53, "highest_NQR_line_MHz": 5.07}, "Ni4": {"Vzz_1e21_V_per_m2": 1.73, "asymmetry": 0.9, "isotope": "61Ni", "quadrupole_coupling_size_MHz": 6.76, "highest_NQR_line_MHz": 3.81}, "Ni5": {"Vzz_1e21_V_per_m2": -3.15, "asymmetry": 0.39, "isotope": "61Ni", "quadrupole_coupling_size_MHz": 12.3, "highest_NQR_line_MHz": 6.32}, "Ni6": {"Vzz_1e21_V_per_m2": 2.65, "asymmetry": 0.33, "isotope": "61Ni", "quadrupole_coupling_size_MHz": 10.4, "highest_NQR_line_MHz": 5.29}, "Ni7": {"Vzz_1e21_V_per_m2": 2.21, "asymmetry": 0.28, "isotope": "61Ni", "quadrupole_coupling_size_MHz": 8.67, "highest_NQR_line_MHz": 4.39}, "Ni8": {"Vzz_1e21_V_per_m2": -2.55, "asymmetry": 0.31, "isotope": "61Ni", "quadrupole_coupling_size_MHz": 9.99, "highest_NQR_line_MHz": 5.08}, "Ge": {"Vzz_1e21_V_per_m2": 6.1, "asymmetry": 0.37, "Vzz_axis": "at 88° to its shortest bond (to Ni)", "isotope": "73Ge", "quadrupole_coupling_size_MHz": 28.9, "highest_NQR_line_MHz": 4.76}, "P1": {"Vzz_1e21_V_per_m2": -1.75, "asymmetry": 0.56}, "P2": {"Vzz_1e21_V_per_m2": -2.31, "asymmetry": 0.78}, "P3": {"Vzz_1e21_V_per_m2": 5.23, "asymmetry": 0.27}}}, "structure": {"cell": {"a": 6.52, "b": 6.643, "c": 6.7, "alpha": 98.89, "beta": 102.54, "gamma": 119.28}, "sites": [["Ni", "2i", 0.009, 0.6994, 0.1677], ["Ni", "2i", 0.0388, 0.6994, 0.8017], ["Ni", "2i", 0.1726, 0.1281, 0.4044], ["Ni", "2i", 0.2071, 0.5127, 0.6005], ["Ni", "2i", 0.2803, 0.1345, 0.8016], ["Ni", "2i", 0.393, 0.421, 0.1482], ["Ni", "2i", 0.4124, 0.7704, 0.39], ["Ni", "2i", 0.4357, 0.0509, 0.1615], ["Ge", "1a", 0, 0, 0], ["P", "1h", 0.5, 0.5, 0.5], ["P", "2i", 0.1713, 0.8338, 0.5316], ["P", "2i", 0.3305, 0.6691, 0.9955]], "relaxed_in": "r²SCAN", "starting_structure": "a calculated one from the Materials Project"}, "ground_state": {"method": "r²SCAN", "program": "our DFT code", "energy_above_hull_meV_per_atom": 0, "magnetic_order": "none"}, "notes_on_the_results": {"notes": ["By Löwdin's projections, Ge's p orbital along the axis of Vzz holds 1.10 electrons, and the two across it 1.14 each on average. These counts move charge from anions to cations, so they compare only between sites with like neighbours, and to about 0.03 electron. In our tests an imbalance of under 0.2 electron followed the gradient poorly.", "The gradient at Ni1, Ni2, Ni3, Ni4, Ni5, Ni6, Ni7 and Ni8 is less sure than the known error says. In our repeats of gradients over 0.3 × 10²¹ V/m² that passed our other checks, our DFT code's and VASP's sizes differed by over a quarter at 17 of 48 sites of Ni and 12 of 44 of Ir, against 4% of all others.", "At Ni1, Ni2, Ni3, Ni4, Ni5, Ni6, Ni7, Ni8, P1, P2 and P3, a coarser mesh of k-points may change the gradient by up to a quarter, or by 0.04 × 10²¹ V/m² where it is small.", "Where the asymmetry is near 1, Vzz's sign and axis say little."]}, "run_times": {"this_property": ["Our DFT code, r²SCAN single point with electric field gradients, 2 runs (22 atoms): 3.6 min (448 k-points) and 6.2 min (900 k-points) on 16 vCPUs (Intel Xeon).", "Our DFT code, r²SCAN single point (22 atoms, 448 k-points): 2.4 min on 16 vCPUs (Intel Xeon).", "Together these used 3.3 vCPU-hours."]}}